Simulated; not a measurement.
{"formula": "Na3Bi", "space_group": "P6_3/mmc", "property": "band gap", "method": {"name": "HSE06, without phonons or spin–orbit coupling, but for the values that name the coupling", "program": "dft"}, "notes": ["The change that spin–orbit coupling makes to the gap is from HSE06 made self-consistent with it.", "In our tests on 16 gaps under 4 eV, HSE06 with the coupling was 0.2 eV narrower than measured on average, and it can be 1 eV narrower in an ionic crystal."], "caution": "Some of these results are doubtful; see the notes after them.", "structure": {"cell": {"a": 5.397, "c": 9.601}, "sites": [["Na", "2b", 0, 0, 0.25], ["Na", "4f", "1/3", "2/3", 0.5832], ["Bi", "2c", "1/3", "2/3", 0.25]], "relaxed_in": "r²SCAN+rVV10", "starting_structure": "a measured one from the Crystallography Open Database"}, "values": {"band_gap_eV": 0.25, "gap_type": "direct", "valence_top_at": "Γ", "conduction_bottom_at": "Γ", "least_direct_gap_eV": 0.25, "band_gap_with_spin_orbit_eV": 0.0}, "measured": ["Measured on Na3Bi (P63/mmc): band gap 0.3 eV (film, 2 layers, 5 K, scanning tunnelling spectroscopy).", "Measured on Na3Bi (P63/mmc): band gap 0.36 eV (film, 1 layer, 5 K, scanning tunnelling spectroscopy)."], "ground_state": {"method": "r²SCAN+rVV10", "program": "dft", "energy_above_hull_meV_per_atom": 0, "band_gap_eV": 0.28, "band_gap_with_spin_orbit_eV": 0.0, "magnetic_order": "none"}, "notes_on_the_results": {"notes": ["With the coupling, any gap is under 0.05 eV."], "on_the_method": {"known_error": "In our tests on 27 semiconductors to which it gave under 1 eV, HSE06 missed the measured gap by 0.2 eV on average."}}, "run_times": {"this_property": ["HSE06 single point with band energies, 3 runs (8 atoms, 75 k-points, bands at 3 k-points): 13 to 18 s each on 16 vCPUs (AMD EPYC), summing to 48 s.", "HSE06+SOC single point with band energies, 2 runs (8 atoms, 75 k-points): 1.9 min (bands at 1 k-point) and 4.5 min (bands at 5 k-points) on 16 vCPUs (AMD EPYC).", "Together these used 1.9 vCPU-hours."]}}